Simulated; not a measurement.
{"title": "On fluorinated monoclinic HfO₂(-111), with 18.3 F per nm², SiHCl(CH₃)₂ hands one Cl to one Hf atom, and leaves with one of the surface's halogen atoms", "sort": "barrier of a ligand exchange", "process": "A model of a step in thermal atomic layer etching. Materials and reagents are varied systematically, so this pair needn't be a known or workable etch.", "equation": "F* + SiHCl(CH₃)₂ → Cl* + SiHF(CH₃)₂", "notation": "A star marks what is bound to the surface. Each gas is the one written molecule, though some would condense or form dimers, as those of Al and Ga do strongly.", "surface": "fluorinated monoclinic HfO₂(-111), with 18.3 F per nm². The reacting atom is one of the top Hf atoms, chosen for its bonds to F. It starts with 5 F and 3 O as neighbours, of which 1 F is terminal. Only paths that hand the ligand to that atom were searched.", "series": [{"series": "On fluorides and fluorinated surfaces, SiHCl(CH₃)₂ hands one Cl to a metal atom, and leaves with one of the surface's halogen atoms", "what_changes": "the surface", "here": "fluorinated monoclinic HfO₂(-111), with 18.3 F per nm²"}, {"series": "On fluorinated monoclinic HfO₂(-111), with 18.3 F per nm², a reagent hands one Cl to one Hf atom, and leaves with one of the surface's halogen atoms", "what_changes": "the reagent", "here": "SiHCl(CH₃)₂"}, {"series": "On fluorinated monoclinic HfO₂(-111), with 18.3 F per nm², a compound of Si hands one Cl to one Hf atom, and leaves with one of the surface's halogen atoms", "what_changes": "the ligands that stay", "here": "SiHCl(CH₃)₂"}], "method": {"slab": "The slab was cut from the bulk crystal, with 3 trilayers, of which the lowest is held. Some of the top layer's O were each exchanged for two F, at places that were sought with the learned potential PET-MAD and ranked in r²SCAN+rVV10. That layer is an oxyfluoride, with about a quarter of the F below the surface. Its back has the same ending, which is held too. For this record DFT relaxed all but the 48 held atoms of the slab's 132 (Hf₃₆O₄₈F₄₈), in a periodic cell of 11.87 by 12.09 Å at 114° (1.31 nm²) that is 27.5 Å high.", "dft": "Plane-wave PAW DFT, with a cutoff of 570 eV (around which the plane waves fade out), the Γ point alone, Gaussian smearing of 0.02 eV and a dipole correction. Each gas is one molecule in a box, at the same cutoff. Structures were converged on r²SCAN+rVV10's own forces, to 0.03 eV/Å unless a doubt says otherwise, by our optimiser, in which a learned potential only chooses the next point. Each energy is then a single point with a search for lower electronic states, magnetic ones included. The values in HSE06-D3(BJ), rev-vdW-DF2, RPBE and ωB97M-V are such single points on r²SCAN+rVV10's structures, and not those methods' own minima or saddles. RPBE has no dispersion term, so can put a state that dispersion binds, as it does a large adsorbed molecule, far too high.", "search": "Paths were searched with the potential PET-MAD (PET-MAD-S 1.6, learned from r²SCAN without spin), with D3(BJ) added. From 15 choices of reacting atoms it relaxed 224 poses with the bonds half made, tried to climb from 40 of them to saddles, and drove the bonds from 20 other starts, and found 33 paths, repeats included. The choices were of these sorts: Si goes to a terminal F of the same Hf atom; Si goes to a terminal F that isn't bonded to that Hf atom; Si goes to a bridging F of the same Hf atom; Si goes to a bridging F that isn't bonded to that Hf atom. 4 of the lowest paths were then tried in the DFT run that gave the path that was first chosen. Each saddle has a negative curvature in DFT, and was followed down on both sides. A lower path, or another reaction altogether, may exist. Any barrier between the gas and the path's start wasn't searched for in DFT. Where a path's products lie above its saddle, it was ranked mostly by their energy in the potential. The potential also searched for deeper bound states, from about 30 starts in which the ligand had already passed. In r²SCAN+rVV10, none had a rise to the products over 0.1 eV above the path's largest.", "zero_point_terms": "They are harmonic, from the vibrations of 13 atoms at and around the reacting bonds, with all the others held.", "warnings": "The optimiser's points go through the program's interface for dynamics, which can warn of a trajectory's energy whenever the search jumps to an unrelated structure. A real change of electronic state at a given structure shows against its single point, and is then listed as a doubt."}, "known_errors": ["This sort missed our check against the temperatures at which chlorosilanes begin to exchange Cl for F on fluoride powders, which tests only an order. Over 14 cases, the path's highest point over the free reagent in r²SCAN+rVV10 put 16 of 22 like pairs (73%) in the measured order, where the mark was 75% and chance gives 50%. No other reagent or sort of surface was tested. Si(CH₃)₄, which doesn't react, lay above SiCl₄ on 5 of the 5 fluorides that have both values, where the mark was 5 of 6. No single step's measured barrier was found.", "A search with twice the effort and another seed led DFT to a highest saddle or a product over 0.1 eV lower in 8 of 28 repeated cases (by up to 1.19 eV), and to another sort of outcome in 3. On bare oxides alone, it found a lower one in 4 of 7. A finer k-mesh changed 14 cases' energies by 0.003 eV on average (0.4% of their mean size), and by at most 0.01.", "Molecules and crystals passed our check of the changes between like cases, against measured or tabulated enthalpies, which include the vibrations that these energies lack. r²SCAN+rVV10's mean errors, with their shares of the enthalpies' mean size, were 0.17 eV (5%) for 19 sublimations of halides, 0.10 eV (9%) for 13 gaseous dimers and adducts, 0.31 eV (33%) for 9 gas reactions that each exchange two to four F for Cl (half of it from InF₃ alone) and 0.33 eV (35%) for 4 reactions that form gaseous acetylacetonates. In the first two groups its values mostly lie above the enthalpies. On r²SCAN+rVV10's structures the four shares were 4, 8, 50 and 52% in HSE06-D3(BJ); 11, 10, 39 and 46% in rev-vdW-DF2; 43, 42, 41 and 53% in RPBE; 4, 5, 35 and 24% in ωB97M-V.", "Energies are electronic ones, extrapolated to no smearing, with no zero-point, thermal or entropy terms and no spin–orbit coupling. They hold for this slab and coverage, and the slab's size wasn't varied for this case."], "doubts": ["Some of these results are doubtful; see the notes after them."], "reacting_bonds": {"site_and_mechanism": "Si goes to a terminal F of the same Hf atom", "bonds_to_form": ["Cl135–Hf112", "Si133–F131"], "bonds_to_break": ["Si133–Cl135"], "bonds_free_to_break_or_stay": ["F131–Hf112"]}, "outcome": "One saddle was found on the path. The step's largest rise is from the adsorbed complex to the products apart. ", "values": [{"quantity": "barrier", "definition": "The energy of the saddle less that of the adsorbed complex. The path itself starts 0.20 eV above the latter, and no barrier between those two was calculated.", "eV": {"r²SCAN+rVV10": 1.1, "HSE06-D3(BJ)": 1.18, "rev-vdW-DF2": 1.07, "RPBE": 1.22, "ωB97M-V": 1.05}, "agreement": "The slab's 4 methods with dispersion span 0.13 eV, or 12% of r²SCAN+rVV10's value.", "zero_point_term_to_add_eV": {"r²SCAN+rVV10": -0.01}}, {"quantity": "saddle's energy from the gas", "definition": "The energy of the saddle less that of the reactants apart. It's negative where the saddle lies below the gas's level.", "eV": {"r²SCAN+rVV10": 0.44, "HSE06-D3(BJ)": 0.38, "rev-vdW-DF2": 0.55, "RPBE": 1.59, "ωB97M-V": 0.39}, "agreement": "The slab's 4 methods with dispersion agree on the sign, and span 0.17 eV, or 39% of r²SCAN+rVV10's value. RPBE, without dispersion, has the same sign as r²SCAN+rVV10.", "zero_point_term_to_add_eV": {"r²SCAN+rVV10": 0.03}}, {"quantity": "reverse barrier", "definition": "The energy of the saddle less that of the path's end.", "eV": {"r²SCAN+rVV10": 0.94, "HSE06-D3(BJ)": 0.96, "rev-vdW-DF2": 0.82, "RPBE": 0.62, "ωB97M-V": 1.0}, "agreement": "The slab's 4 methods with dispersion span 0.18 eV, or 19% of r²SCAN+rVV10's value.", "zero_point_term_to_add_eV": {"r²SCAN+rVV10": -0.02}}, {"quantity": "largest rise", "definition": "Each method's own largest rise from one state to a later one, between the reactants and the products, among the states that it calculated. In r²SCAN+rVV10 it's from the adsorbed complex to the products apart.", "eV": {"r²SCAN+rVV10": 1.56, "HSE06-D3(BJ)": 1.6, "rev-vdW-DF2": 1.42, "RPBE": 1.59, "ωB97M-V": 1.5}, "agreement": "The slab's 4 methods with dispersion span 0.18 eV, or 12% of r²SCAN+rVV10's value.", "zero_point_term_to_add_eV": {"r²SCAN+rVV10": -0.04}}, {"quantity": "adsorption energy", "definition": "The energy of the adsorbed complex less that of the reactants apart. It's negative where the gas binds, before it reacts. Only places near the reacting sites were searched.", "eV": {"r²SCAN+rVV10": -0.66, "HSE06-D3(BJ)": -0.8, "rev-vdW-DF2": -0.52, "RPBE": 0.37, "ωB97M-V": -0.66}, "agreement": "The slab's 4 methods with dispersion agree on the sign, and span 0.28 eV, or 42% of r²SCAN+rVV10's value. RPBE, without dispersion, has the opposite sign to r²SCAN+rVV10.", "zero_point_term_to_add_eV": {"r²SCAN+rVV10": 0.04}}, {"quantity": "reaction energy", "definition": "The energy of the products apart less that of the reactants apart. It's negative where the step releases energy. The surface after was relaxed from this path's end, and may not be in its lowest form.", "eV": {"r²SCAN+rVV10": 0.9, "HSE06-D3(BJ)": 0.79, "rev-vdW-DF2": 0.9, "RPBE": 1.25, "ωB97M-V": 0.84}, "agreement": "The slab's 4 methods with dispersion agree on the sign, and span 0.11 eV, or 12% of r²SCAN+rVV10's value. RPBE, without dispersion, has the same sign as r²SCAN+rVV10.", "zero_point_term_to_add_eV": {"r²SCAN+rVV10": 0.0}}, {"quantity": "reaction energy before anything leaves", "definition": "The energy of the path's end less that of the reactants apart.", "eV": {"r²SCAN+rVV10": -0.5, "HSE06-D3(BJ)": -0.58, "rev-vdW-DF2": -0.28, "RPBE": 0.97, "ωB97M-V": -0.6}, "agreement": "The slab's 4 methods with dispersion agree on the sign, and span 0.32 eV, or 64% of r²SCAN+rVV10's value. RPBE, without dispersion, has the opposite sign to r²SCAN+rVV10.", "zero_point_term_to_add_eV": {"r²SCAN+rVV10": 0.05}}, {"quantity": "desorption energy of what leaves", "definition": "The energy of the products apart less that of the path's end. It includes the surface's relaxation afterwards, and no barrier to it was searched for.", "eV": {"r²SCAN+rVV10": 1.4, "HSE06-D3(BJ)": 1.37, "rev-vdW-DF2": 1.18, "RPBE": 0.28, "ωB97M-V": 1.44}, "agreement": "The slab's 4 methods with dispersion agree on the sign, and span 0.26 eV, or 19% of r²SCAN+rVV10's value. RPBE, without dispersion, has the same sign as r²SCAN+rVV10.", "zero_point_term_to_add_eV": {"r²SCAN+rVV10": -0.05}}, {"quantity": "reaction energy once the surface has settled", "definition": "The same equation's energy, with the surface after in the lowest form that a separate search found for the ligand on that atom. It was relaxed by DFT, at a cutoff of 570 eV throughout, and no path to it was calculated. This record's doubts don't cover that form.", "eV": {"r²SCAN+rVV10": 0.03, "rev-vdW-DF2": 0.05, "RPBE": 0.23, "HSE06-D3(BJ)": -0.02, "ωB97M-V": 0.0}, "agreement": "The slab's 4 methods with dispersion lie on both sides of zero, and span 0.07 eV."}], "rate_constants": {"about": "log₁₀ of rates in s⁻¹ over one saddle at one site, by harmonic transition-state theory. Each takes its method's energies, and r²SCAN+rVV10's quantum vibrations of the atoms that the zero-point terms cover, with those under 50 cm⁻¹ raised to that. The spread is that of the methods with dispersion. It isn't the whole error, since tunnelling, other paths, anharmonic motion and the other atoms' entropy are left out. None is given where a barrier is too low for the theory, or from a molecule that the method binds by under 3kT. They haven't been checked against measurements, and aren't rates of growth or etching.", "tables": [{"of": "From the gas over the saddle. It's for a free site and an ideal gas at 1 Torr, and holds while adsorbed molecules mostly desorb again. None is given where they would mostly fill the site. The products lie above this saddle, so the whole step can be far slower.", "rates": [{"celsius": 150, "log10_per_second": {"r²SCAN+rVV10": -6.1, "HSE06-D3(BJ)": -5.4, "rev-vdW-DF2": -7.3, "RPBE": -19.8, "ωB97M-V": -5.5}, "spread_in_decades": 1.9}, {"celsius": 250, "log10_per_second": {"r²SCAN+rVV10": -4.9, "HSE06-D3(BJ)": -4.3, "rev-vdW-DF2": -5.9, "RPBE": -16.0, "ωB97M-V": -4.4}, "spread_in_decades": 1.6}, {"celsius": 350, "log10_per_second": {"r²SCAN+rVV10": -4.1, "HSE06-D3(BJ)": -3.6, "rev-vdW-DF2": -4.9, "RPBE": -13.3, "ωB97M-V": -3.7}, "spread_in_decades": 1.3}]}, {"of": "From the adsorbed complex over the saddle. The molecule can desorb instead, so this doesn't rank gases by how readily they react. The products lie above this saddle, so the whole step can be far slower.", "rates": [{"celsius": 150, "log10_per_second": {"r²SCAN+rVV10": -0.8, "HSE06-D3(BJ)": -1.8, "rev-vdW-DF2": -0.4, "RPBE": null, "ωB97M-V": -0.2}, "spread_in_decades": 1.6}, {"celsius": 250, "log10_per_second": {"r²SCAN+rVV10": 1.7, "HSE06-D3(BJ)": 0.9, "rev-vdW-DF2": 2.0, "RPBE": null, "ωB97M-V": 2.2}, "spread_in_decades": 1.3}, {"celsius": 350, "log10_per_second": {"r²SCAN+rVV10": 3.4, "HSE06-D3(BJ)": 2.7, "rev-vdW-DF2": 3.7, "RPBE": null, "ωB97M-V": 3.8}, "spread_in_decades": 1.1}]}, {"of": "Backwards from the path's end over the saddle. The molecule can desorb instead, so this doesn't rank gases by how readily they react.", "rates": [{"celsius": 150, "log10_per_second": {"r²SCAN+rVV10": 1.6, "HSE06-D3(BJ)": 1.4, "rev-vdW-DF2": 3.0, "RPBE": 5.5, "ωB97M-V": 0.9}, "spread_in_decades": 2.1}, {"celsius": 250, "log10_per_second": {"r²SCAN+rVV10": 3.7, "HSE06-D3(BJ)": 3.6, "rev-vdW-DF2": 4.8, "RPBE": 6.8, "ωB97M-V": 3.2}, "spread_in_decades": 1.6}, {"celsius": 350, "log10_per_second": {"r²SCAN+rVV10": 5.1, "HSE06-D3(BJ)": 5.0, "rev-vdW-DF2": 6.1, "RPBE": 7.8, "ωB97M-V": 4.7}, "spread_in_decades": 1.4}]}]}, "states": {"about": "All of these are r²SCAN+rVV10's, unless a key names another method. An atom's number is its place in the cell, and a bonded neighbour is any atom within about 1.3 times the sum of the covalent radii, which at a saddle can be a mere contact. Energies count from the surface before the step, with any arriving gas far away. An imaginary wavenumber is from DFT's curvature along a direction that the optimiser's model gave, so its size is a lower limit. A slab's gap and edges are those of the whole thin slab at its k-points, surface states and underside included, so they aren't the material's own. Where a molecule has no bound empty level, its LUMO is a state of its box. The dipole is the whole cell's, and is positive where its positive end is on top.", "in_order": [{"state": "the surface before the step", "is": "a minimum", "lengths_Å": {"F131–Hf112": 1.89}, "bonded_neighbours_Å": {"Hf112": "F131 1.89, F102 2.18, F119 2.21, F122 2.32, F116 2.42, O109 2.02, O89 2.15, O86 2.17", "F131": "Hf112 1.89"}, "bader_charges_e": {"Hf112": 2.82, "F131": -0.67}, "gap_eV": {"r²SCAN+rVV10": 5.26, "HSE06-D3(BJ)": 6.45}, "band_edges_from_the_vacuum_eV": {"r²SCAN+rVV10": {"highest_filled": -9.73, "lowest_empty": -4.48}, "HSE06-D3(BJ)": {"highest_filled": -10.62, "lowest_empty": -4.17}}, "dipole_e_Å": 0.02}, {"state": "the arriving gas", "is": "a molecule of SiC₂H₇Cl", "lengths_Å": {"Si133–Cl135": 2.07}, "bonded_neighbours_Å": {"Si133": "H134 1.48, C136 1.86, C140 1.86, Cl135 2.07", "Cl135": "Si133 2.07"}, "bader_charges_e": {"Si133": 2.92, "Cl135": -0.8}, "homo_lumo_gap_eV": {"r²SCAN+rVV10": 7.35, "HSE06-D3(BJ)": 7.63}}, {"state": "the adsorbed complex", "is": "a minimum off the path, the lowest that was found with the gas whole, which may lie at another site", "energy_eV": -0.66, "lengths_Å": {"Si133–Cl135": 2.05, "H134–Hf104": 2.22, "Si133–Hf104": 3.73}, "bonded_neighbours_Å": {"Hf104": "O109 1.96, O83 2.02, O91 2.25, F125 2.03, F117 2.06, F94 2.13, F101 2.37, H134 2.22", "Si133": "H134 1.52, C140 1.84, C136 1.84, Cl135 2.05", "H134": "Si133 1.52, Hf104 2.22", "Cl135": "Si133 2.05"}, "bader_charges_e": {"Hf104": 2.76, "Si133": 2.92, "H134": -0.7, "Cl135": -0.78, "sum over the atoms from the gas": 0.11}, "gap_eV": {"r²SCAN+rVV10": 3.78, "HSE06-D3(BJ)": 4.71}, "dipole_e_Å": 0.25, "other_bonds_since_the_reactants": "Hf104–H134 formed, and Hf107–F124 parted"}, {"state": "the path's start", "is": "a minimum", "energy_eV": -0.47, "lengths_Å": {"Cl135–Hf112": 3.99, "Si133–F131": 3.62, "Si133–Cl135": 2.1, "F131–Hf112": 1.9}}, {"state": "the saddle", "is": "a saddle", "energy_eV": 0.44, "lengths_Å": {"Cl135–Hf112": 2.62, "Si133–F131": 1.89, "Si133–Cl135": 2.53, "F131–Hf112": 2.07}, "angles_deg": {"Si133–Cl135–Hf112": 89, "F131–Hf112–Cl135": 66, "Cl135–Si133–F131": 71, "Hf112–F131–Si133": 132}, "imaginary_wavenumber_per_cm": 168, "bonded_neighbours_Å": {"Hf112": "O109 2.03, O86 2.23, O89 2.25, F131 2.07, F119 2.15, F122 2.24, F102 2.27, F116 2.47, Cl135 2.62", "F131": "Si133 1.89, Hf112 2.07", "Si133": "H134 1.49, C136 1.85, C140 1.85, F131 1.89, Cl135 2.53", "Cl135": "Si133 2.53, Hf112 2.62"}, "bader_charges_e": {"Hf112": 2.81, "F131": -0.82, "Si133": 2.92, "Cl135": -0.65}, "gap_eV": {"r²SCAN+rVV10": 3.42, "HSE06-D3(BJ)": 4.34}, "dipole_e_Å": 0.33, "other_bonds_since_the_reactants": "Hf108–F126 parted"}, {"state": "the path's end", "is": "a minimum", "energy_eV": -0.5, "lengths_Å": {"Cl135–Hf112": 2.71, "Si133–F131": 1.7, "Si133–Cl135": 3.8, "F131–Hf112": 2.17}, "bonded_neighbours_Å": {"Hf112": "O109 2.03, O86 2.11, O89 2.12, F131 2.17, F119 2.19, F122 2.21, F102 2.24, F116 2.60, Cl135 2.71", "F131": "Si133 1.70, Hf112 2.17", "Si133": "H134 1.48, F131 1.70, C140 1.84, C136 1.84", "Cl135": "Hf104 2.60, Hf112 2.71"}, "bader_charges_e": {"Hf112": 2.81, "F131": -0.86, "Si133": 2.99, "Cl135": -0.63}, "gap_eV": {"r²SCAN+rVV10": 4.6, "HSE06-D3(BJ)": 5.65}, "dipole_e_Å": 0.76, "other_bonds_since_the_reactants": "Hf104–Cl135 formed, and Hf108–F126 parted"}, {"state": "the surface after the step", "is": "a minimum", "lengths_Å": {"Cl135–Hf112": 2.6}, "bonded_neighbours_Å": {"Hf112": "O109 2.02, O86 2.06, O89 2.08, F119 2.19, F122 2.24, F102 2.24, F116 2.46, Cl135 2.60", "Cl135": "Hf112 2.60, Hf104 2.71"}, "bader_charges_e": {"Hf112": 2.77, "Cl135": -0.63}, "gap_eV": {"r²SCAN+rVV10": 4.59, "HSE06-D3(BJ)": 5.67}, "band_edges_from_the_vacuum_eV": {"r²SCAN+rVV10": {"highest_filled": -9.01, "lowest_empty": -4.42}, "HSE06-D3(BJ)": {"highest_filled": -9.74, "lowest_empty": -4.07}}, "dipole_e_Å": 0.11, "other_bonds_since_the_reactants": "Hf104–Cl135 formed, and Hf108–F126 parted"}, {"state": "the leaving gas", "is": "a molecule of SiC₂H₇F", "lengths_Å": {"Si133–F131": 1.61}, "bonded_neighbours_Å": {"F131": "Si133 1.61", "Si133": "H134 1.49, F131 1.61, C136 1.85, C140 1.85"}, "bader_charges_e": {"F131": -0.88, "Si133": 3.03}, "homo_lumo_gap_eV": {"r²SCAN+rVV10": 7.65, "HSE06-D3(BJ)": 7.99}}]}, "structures": {"about": "Positions in Å of the reacting groups and the atoms that hold them, with the vacuum along +z. The minima and saddles are r²SCAN+rVV10's. The slab is periodic in its plane, so two bonded atoms may be printed a cell apart.", "the path's start": "Hf104 -1.81 -0.40 14.58; Hf112 -1.41 3.30 15.03; F131 -1.10 3.86 16.82; Si133 -2.45 1.99 19.61; H134 -2.89 1.05 20.67; Cl135 -1.80 0.73 18.06; C136 -3.86 3.04 19.03; H137 -3.52 3.80 18.33; H138 -4.63 2.44 18.55; H139 -4.30 3.54 19.89; C140 -0.97 2.97 20.14; H141 -0.16 2.32 20.47; H142 -0.61 3.58 19.31; H143 -1.24 3.63 20.97", "the saddle": "Hf104 -1.86 -0.40 14.56; Hf112 -1.41 3.26 15.19; F131 -0.88 4.34 16.88; Si133 -1.18 4.04 18.72; H134 -1.25 3.00 19.78; Cl135 -1.68 1.92 17.43; C136 -2.76 5.00 18.74; H137 -2.68 5.93 18.16; H138 -3.59 4.42 18.35; H139 -3.00 5.26 19.77; C140 0.39 4.94 19.09; H141 1.26 4.30 18.88; H142 0.50 5.85 18.51; H143 0.41 5.17 20.16", "the path's end": "Hf104 -1.86 -0.31 14.71; Hf112 -1.45 3.18 14.99; F131 -1.08 4.09 16.93; Si133 -1.27 4.54 18.55; H134 -1.62 3.24 19.17; Cl135 -1.56 1.17 16.82; C136 -2.67 5.73 18.59; H137 -2.42 6.68 18.11; H138 -3.56 5.33 18.10; H139 -2.93 5.94 19.63; C140 0.37 5.17 19.09; H141 1.15 4.43 18.92; H142 0.63 6.08 18.54; H143 0.34 5.40 20.16"}, "notes_on_the_results": {"doubts": ["By the surface after the step, Hf108–F126 parted too. The equation doesn't show that, and the energies include it.", "This path leaves the surface 0.87 eV above its lowest form, so its reaction energy, and any rise to its products, overstate what the exchange has to cost."]}, "run_times": ["search for a molecule's low forms with the learned potential OrbMol-v2, 2 runs (11 atoms): 16 s each on 8 vCPUs (AMD EPYC).", "search for the step's paths with the learned potential PET-MAD and D3(BJ) (143 atoms): 4,871 s on 16 vCPUs (AMD EPYC).", "r²SCAN+rVV10 relaxation, with the learned potential PET-MAD choosing the steps, 14 runs (132 to 143 atoms): 49 to 384 s each on 16 vCPUs (AMD EPYC, AMD EPYC 9755).", "r²SCAN+rVV10 single point, with a search for lower electronic states, 20 runs (132 to 143 atoms): 105 to 309 s each on 16 vCPUs (AMD EPYC, AMD EPYC 9755, Intel Xeon 6975P-C).", "r²SCAN+rVV10 relaxation of a molecule in the DFT code, with the learned potential PET-MAD choosing the steps, 3 runs (11 atoms): 23 to 29 s each on 8 vCPUs (AMD EPYC).", "r²SCAN+rVV10 single point of a molecule in the DFT code, with a search for lower electronic states, 5 runs (11 atoms): 29 to 39 s each on 8 vCPUs (AMD EPYC).", "r²SCAN+rVV10 search for saddles and their ends in the DFT code, with the learned potential PET-MAD choosing the steps (143 atoms): 1,047 s on 16 vCPUs (AMD EPYC).", "rev-vdW-DF2 single point of a molecule in the DFT code, with a search for lower electronic states, 4 runs (11 atoms): 20 to 40 s each on 8 vCPUs (AMD EPYC, Intel Xeon).", "RPBE single point of a molecule in the DFT code, with a search for lower electronic states, 4 runs (11 atoms): 11 to 15 s each on 8 vCPUs (AMD EPYC).", "HSE06-D3(BJ) single point of a molecule in the DFT code, with a search for lower electronic states, 4 runs (11 atoms): 24 to 35 s each on 8 vCPUs (AMD EPYC).", "ωB97M-V single point of a molecule in the DFT code, with a search for lower electronic states, 2 runs (11 atoms): 90 to 142 s each on 8 vCPUs (AMD EPYC, Intel Xeon).", "rev-vdW-DF2 single point, with a search for lower electronic states, 3 runs (132 atoms): 56 to 74 s each on 16 vCPUs (AMD EPYC).", "RPBE single point, with a search for lower electronic states, 3 runs (132 atoms): 46 to 64 s each on 16 vCPUs (AMD EPYC).", "HSE06-D3(BJ) single point, with a search for lower electronic states, 2 runs (132 atoms): 24 to 28 s each on one H200.", "ωB97M-V single point, with a search for lower electronic states, 2 runs (132 atoms): 51 to 54 s each on one H200.", "rev-vdW-DF2 single points on 4 structures in the DFT code, with a search for lower electronic states (143 atoms): 302 s on 16 vCPUs (AMD EPYC).", "RPBE single points on 4 structures in the DFT code, with a search for lower electronic states (143 atoms): 252 s on 16 vCPUs (AMD EPYC).", "HSE06-D3(BJ) single points on 4 structures in the DFT code, with a search for lower electronic states (143 atoms): 110 s on one H100.", "ωB97M-V single points on 4 structures in the DFT code, with a search for lower electronic states (143 atoms): 236 s on one H200.", "r²SCAN+rVV10 force constants by finite differences in the DFT code, 10 runs (132 to 143 atoms): 127 to 1,160 s each on 16 vCPUs (AMD EPYC, Intel Xeon).", "r²SCAN+rVV10 force constants by finite differences in the DFT code, 2 runs (11 atoms): 246 to 513 s each on 8 vCPUs (AMD EPYC, Intel Xeon).", "search for bound states with the learned potential PET-MAD and D3(BJ), 2 runs (143 atoms): 414 to 426 s each on 16 vCPUs (AMD EPYC).", "r²SCAN+rVV10 search for a saddle and its ends in the DFT code, with the learned potential PET-MAD choosing the steps (143 atoms): 584 s on 16 vCPUs (AMD EPYC).", "rev-vdW-DF2 single points on 3 structures in the DFT code, with a search for lower electronic states (143 atoms): 202 s on 16 vCPUs (AMD EPYC).", "RPBE single points on 3 structures in the DFT code, with a search for lower electronic states (143 atoms): 176 s on 16 vCPUs (AMD EPYC).", "HSE06-D3(BJ) single points on 3 structures in the DFT code, with a search for lower electronic states (143 atoms): 74 s on one H100.", "ωB97M-V single points on 3 structures in the DFT code, with a search for lower electronic states (143 atoms): 210 s on one H100.", "search for low forms with the learned potential PET-MAD and D3(BJ) (132 atoms): 1,632 s on 16 vCPUs (AMD EPYC).", "HSE06-D3(BJ) single point, with a search for lower electronic states (132 atoms): 23 s on one H100.", "ωB97M-V single point, with a search for lower electronic states (132 atoms): 61 s on one H100.", "r²SCAN+rVV10 relaxation of a molecule in the DFT code, with the learned potential OrbMol-v2 choosing the steps, 2 runs (11 atoms): 19 to 21 s each on 16 vCPUs (AMD EPYC).", "a run of the DFT code that needed more memory, 2 runs (11 atoms): 24 to 42 s each on 8 vCPUs (AMD EPYC).", "ωB97M-V single point of a molecule in the DFT code, with a search for lower electronic states (11 atoms): 19 s on one H100.", "ωB97M-V single point of a molecule in the DFT code, with a search for lower electronic states (11 atoms): 17 s on one H200."]}